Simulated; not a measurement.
{"formula": "Sr2PdTeO6", "space_group": "C2/m", "property": "band gap", "method": {"name": "HSE06, without phonons or spin–orbit coupling, but for the values that name the coupling", "program": "dft", "known_error": "We have no test on such crystals, and in our tests on nine compounds of Pd, Pt or Ir without moments, none an oxide, fluoride or chloride, HSE06 missed the measured gap by 0.3 eV on average, either way."}, "notes": ["If this gap lies between the filled and the empty d levels of Pd, excitations within that shell can absorb light far below it.", "HSE06's band edges were sought on its k-mesh, at points where the ground state's bands lie at or near their edges, and where its own levels pointed to a narrower gap. So a place that symmetry doesn't fix is usually taken from those bands, and is only rough.", "The change that spin–orbit coupling makes to the gap is from HSE06 made self-consistent with it.", "Coordinates of k are in the reciprocal axes of the conventional cell."], "structure": {"cell": {"a": 10.762, "b": 5.406, "c": 5.052, "beta": 109.76}, "sites": [["Sr", "4i", 0.2309, 0, 0.7158], ["Pd", "2a", 0, 0, 0], ["Te", "2d", 0, 0.5, 0.5], ["O", "4i", 0.3263, 0, 0.2307], ["O", "8j", 0.0715, 0.2494, 0.3115]], "relaxed_in": "r²SCAN", "starting_structure": "a calculated one from the Alexandria database"}, "values": {"band_gap_eV": 3.22, "gap_type": "direct", "valence_top_at": "near k = (0, 0.5, 0.5)", "conduction_bottom_at": "near k = (0, 0.5, 0.5)", "least_direct_gap_eV": 3.22, "band_gap_with_spin_orbit_eV": 3.23, "least_direct_gap_with_spin_orbit_eV": 3.23}, "ground_state": {"method": "r²SCAN", "program": "dft", "energy_above_hull_meV_per_atom": 14, "band_gap_eV": 1.74, "band_gap_with_spin_orbit_eV": 1.74, "magnetic_order": "none"}, "notes_on_the_results": {"notes": ["The valence bands are as high at the zone-boundary point k = (0.5, 0.5, −0.5), to within 0.01 eV."]}, "run_times": {"this_property": ["HSE06 single point with band energies, 2 runs (10 atoms): 10 s (30 k-points, bands at 2 k-points) and 19 s (75 k-points, bands at 6 k-points) on 16 vCPUs (AMD EPYC).", "HSE06+SOC single point with band energies (10 atoms, 30 k-points, bands at 2 k-points): 60 s on 16 vCPUs (AMD EPYC).", "Together these used 24 vCPU-minutes."]}}